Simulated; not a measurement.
{"formula": "GeTaF7", "space_group": "P2_1", "property": "large polarons", "method": {"name": "r²SCAN+rVV10, by Fröhlich's model and Feynman's solution of it, from the band masses, the Born charges and the vibrations at Γ, with the response to a field in r²SCAN", "program": "dft", "known_error": "In our tests on six simple semiconductors and halides, the electrons' coupling lay within 20% of the value that follows from measurements in five (listed by Devreese, arXiv:cond-mat/0004497) and was half of it in CuCl (whose measured phonon we took from memory), and holes, edges of d or f bands and compounds of Pb, Bi or Po weren't tested."}, "notes": ["Spin–orbit coupling is left out. Where an edge is made of the levels of Ta, other than s levels, it can change that carrier's mass severalfold, and the other values change with the mass.", "Masses are in electron masses, at the polar phonons' energy from each band edge, and α is the Fröhlich coupling. The model leaves out short-range forces, which can trap a carrier whatever its α.", "Here k is in the reciprocal vectors of the cell that is given.", "The remaining notes are on the crystal's structure and ground state.", "The gap of a halide in r²SCAN+rVV10 is typically 25 to 35% too narrow, by our tests."], "caution": "Some of these results are doubtful; see the notes after them.", "values": {"electron_frohlich_coupling": 13.4, "electron_polaron_binding_meV": null, "electron_polaron_mass_m_e": null, "hole_frohlich_coupling": 13.0, "hole_polaron_binding_meV": null, "hole_polaron_mass_m_e": null, "mean_longitudinal_polar_phonon_meV": 46}, "structure": {"cell": {"a": 4.871, "b": 7.359, "c": 6.556, "beta": 93.13}, "sites": [["Ge", "2a", 0.0981, 0, 0.1735], ["Ta", "2a", 0.4568, 0.4606, 0.2991], ["F", "2a", 0.1553, 0.4478, 0.4634], ["F", "2a", 0.1969, 0.6088, 0.137], ["F", "2a", 0.2188, 0.2554, 0.1529], ["F", "2a", 0.306, 0.7593, 0.6815], ["F", "2a", 0.3282, 0.1691, 0.6996], ["F", "2a", 0.3783, 0.9759, 0.403], ["F", "2a", 0.3959, 0.9479, -0.0052]], "relaxed_in": "r²SCAN+rVV10", "starting_structure": "a guess, made by putting other elements into another crystal's structure, and relaxing or resizing it with learned potentials"}, "ground_state": {"method": "r²SCAN+rVV10", "program": "dft", "energy_above_hull_meV_per_atom": 0, "magnetic_order": "none"}, "notes_on_the_results": {"notes": ["ε∞ is 2.78 and ε₀ is 13.4, and 1/ε∞ − 1/ε₀, as a mean over directions, is 0.283. The longitudinal polar modes that screen most lie between 22 and 85 meV. One mean stands for them only roughly.", "Electrons, at a point near k = (0.46, 0, −0.39): the conductivity mass is 6.3, and α uses ⟨√m⟩² = 7.1. Summed over the polar modes, α is 13.45, and with a mean phonon of 47 meV the length √(ħ/2mω) is 3.4 Å. The polaron is bound by 1030 meV, and its mass is 5900. With the band's anisotropy, the coupling is taken to add to the polaron's mass as α = 15.54 would in a round band. By direction and band, the masses run from about 3.4 to 14 or more, so one mass stands for them only roughly. The polaron's binding and mass count as no value, since so strongly coupled a carrier may well trap itself and hop, which a large polaron's model doesn't describe.", "Holes, at a point near k = (0.05, 0.14, −0.42): the conductivity mass is 5.2, and α uses ⟨√m⟩² = 6.5. Summed over the polar modes, α is 13.00, and with a mean phonon of 46 meV the length √(ħ/2mω) is 3.6 Å. The polaron is bound by 965 meV, and its mass is 5100. With the band's anisotropy, the coupling is taken to add to the polaron's mass as α = 15.73 would in a round band. By direction and band, the masses run from about 2.5 to 19 or more, so one mass stands for them only roughly. The polaron's binding and mass count as no value, since so strongly coupled a carrier may well trap itself and hop, which a large polaron's model doesn't describe.", "In this method a strain lowers the structure's energy, so it is mechanically unstable, and these values are for it undistorted."]}, "run_times": {"this_property": ["r²SCAN+rVV10 finite-difference Γ-point phonons with their ground state (18 atoms, 45 k-points): 3.1 min on 16 vCPUs (AMD EPYC).", "r²SCAN DFPT permittivity and Born charges with their ground state (18 atoms, 45 k-points, further k-points of its own for the field's response): 13 s on 16 vCPUs (AMD EPYC).", "r²SCAN+rVV10 single point with band energies, 2 runs (18 atoms, 45 k-points): 23 s (bands at 197 k-points) and 36 s (bands at 393 k-points) on 16 vCPUs (AMD EPYC).", "r²SCAN+rVV10 single point with band energies, 2 runs (18 atoms, 45 k-points, bands at 1 k-point): 10 to 15 s each on 4 vCPUs (AMD EPYC).", "Together these used 71 vCPU-minutes."]}}